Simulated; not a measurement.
{"formula": "MnPtSn", "space_group": "F-43m", "property": "relaxed structure and ground state", "method": {"name": "BLYP", "program": "dft", "in_general": "The crystal is relaxed with density functional theory in a plane-wave PAW code, using BLYP, a GGA functional, with spin. DFT starts from a learned potential's guess (PET-MAD or PET-OMat) where that lies near the starting structure, and from the starting structure too where the guess goes far. A few collinear magnetic orders are tried wherever a moment survives, and the relaxation keeps the starting symmetry unless such an order lowers it. All this is at 0 K, for perfectly ordered crystals, without zero-point energy, spin–orbit coupling, a Hubbard U or long-range dispersion forces."}, "values": {"volume_Å3_per_atom": 21.15, "density_g_per_cm3": 9.65, "formation_energy_eV_per_atom": -0.328, "band_gap_eV": 0.0, "magnetic_order": "ferromagnetic", "net_spin_moment_μB_per_formula_unit": 3.72, "largest_atomic_spin_moment_μB": 3.8}, "structure": {"cell": {"a": 6.331}, "sites": [["Mn", "4a", 0, 0, 0], ["Pt", "4c", 0.25, 0.25, 0.25], ["Sn", "4b", 0.5, 0.5, 0.5]], "relaxed_in": "BLYP", "starting_structure": "a measured one from the Crystallography Open Database", "before_relaxation": {"space_group": "F-43m", "cell": {"a": 6.263}, "sites": [["Mn", "4a", 0, 0, 0], ["Pt", "4c", 0.25, 0.25, 0.25], ["Sn", "4b", 0.5, 0.5, 0.5]]}}, "measured": ["Measured at an unlisted temperature: a = 6.263 Å (Masumoto and Watanabe, Transactions of the Japan Institute of Metals, 1973; COD 1522488). The relaxed volume is 3.3% larger."], "notes_on_the_results": {"notes": ["Relaxed MnPtSn: space group F-43m, 3 atoms in the primitive cell, 21.15 Å³ per atom, 9.65 g/cm³", "Neighbours: Mn has 4 Pt at 2.74 Å and 6 Sn at 3.17 Å. Pt has 4 Sn at 2.74 Å and 4 Mn at 2.74 Å. Sn has 4 Pt at 2.74 Å and 6 Mn at 3.17 Å.", "Formation energy: −0.328 eV per atom, from α-Mn (space group I-43m, taken as ferrimagnetic, unlike the real metal), fcc Pt (space group Fm-3m) and grey Sn (space group Fd-3m).", "Magnetism: ferromagnetic, with a net moment of 3.72 μB per formula unit (μ₀M = 0.684 T). The moments within atomic spheres, whose radii are about 0.4 of each atom's shortest bond and so grow with it, are Mn 3.80, Pt 0.05, Sn −0.09 μB.", "This is the lowest state found from five collinear starts. On the structure relaxed from parallel spins, rougher runs with fewer k-points give the states these energies in meV per Mn, by the share of Mn–Mn pairs that are opposed: parallel, 0; 1/4 at 4.48 Å and half at 6.33 Å, +15.4; half at 4.48 Å and all at 6.33 Å, +59; 2/3 at 4.48 Å and 1/3 at 6.33 Å, +73. With each relaxed and with the full k-points, the best other state of short period lies 55 meV per Mn higher. An order that turns over less often, as with two layers up and two down, or unevenly, as with one spin in four, lies closer to parallel spins, at +20 meV per Mn with the full k-points, but isn't counted as the best other state. The list leaves out further states, from +76 up.", "Band gap (BLYP): none, so it is a metal. The density of states at the Fermi level, averaged over about 0.1 eV, is 0.74 per eV per atom. Its spin polarisation is 32%, in favour of the minority spin."]}, "run_times": {"this_calculation": ["BLYP single point, 7 runs (spin-polarised): from 6 s (3 atoms, 6×6×6 k-mesh) to 20 s (12 atoms, 128 k-points, light settings) on 4 vCPUs (Intel Xeon), summing to 97 s.", "BLYP single point (12 atoms, 1,024 k-points, spin-polarised): 32 s on 16 vCPUs (AMD EPYC).", "BLYP relaxation, 4 runs (spin-polarised): from 11 s (3 atoms, 9×9×9 k-mesh, 5 steps) to 35 s (3 atoms, 15×15×15 k-mesh, 4 steps) on 4 vCPUs (Intel Xeon), summing to 85 s.", "BLYP relaxation (12 atoms, 169 k-points, spin-polarised, 4 steps): 14 s on 16 vCPUs (Intel Xeon).", "BLYP single point with band energies (3 atoms, 16×16×16 k-mesh, bands at 132 k-points, spin-polarised): 21 s on 4 vCPUs (Intel Xeon).", "Together these used 26 vCPU-minutes."]}}